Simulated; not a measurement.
{"material": "amorphous SiO₂/largely crystalline HfO₂ with an oxide layer of 75% Nd and 25% Sr", "family": "dipole layers between amorphous silica and largely crystalline hafnia", "design": {"dopant": "Nd", "codopant": "Sr", "share": 25}, "added_cations_1e14_per_cm2": {"Nd": 5.44, "Sr": 1.81}, "method": "Learned potentials made this structure. NEP89 quenched the two films, and PET-MAD relaxed them, and then, with every mass set to 25 u, melted the middle of the stack at 5000 K, held it at 3200 K for 4.5 ps, cooled it to 1400 K in 9 ps and then to 100 K, and relaxed it. r²SCAN in our DFT code at 500 eV (PAW, Γ point, dipole correction) then relaxed it for up to 12 steps, towards 0.12 eV/Å. Atoms tagged 0 stayed where the potentials put them, and those tagged 2 moved as one body. The undoped stacks' and crystalline oxides' values were calculated beforehand in our DFT code, with the same PAW files. A threshold shift is the vacuum step of a blank, which is the same stack with a layer of HfO₂, less this stack's. The learned potential is poor for open 4f shells, so it melted La in place of Nd, and only the DFT relaxation tells the two apart. There Nd is trivalent, with its 4f electrons held in the core, so their levels are left out of the gap.", "check_against_measurements": "This method missed its check: for six elements, differences between mean shifts were 0.32 V off, where 0.25 was allowed and predicting no change gives 0.44. That supports a large change's direction, and not its size. The other quantities are unchecked. No measured shift was compared for Nd. Measured with Sr alone, in other stacks: the most negative of five caps of unknown dose (Kirsch et al., Applied Physics Letters, 2008), whose shifts were 0.25 to 0.6 V in size (Sivasubramani et al., VLSI Symposium 2007).", "limits": "There is no silicon channel, gate metal or fixed charge, and the layer was put at the interface by hand. The potentials have no explicit long-range electrostatics. PET-MAD's energies favour large dipoles more than r²SCAN's do, so it probably exaggerates differences between layers. The slab's free faces can set its gap. The melt's height is fixed by an assumed volume for each oxide, which the added thickness mostly repeats.", "note": "This is one small glass. Its step scatters from glass to glass by 0.6 to 1.2 V, depending on the layer, so only the mean of many is a prediction. A state's shares are as our DFT code divides it among the atoms, and another division would give other shares.", "caution": "Some of these results are doubtful; see the notes after them.", "zero_of_the_shifts": "The blank only adds HfO₂ to HfO₂, which should shift nothing, yet its vacuum step lies 0.26 ± 0.05 V from that of the stack with no layer, for an unknown cause. So the zero of these shifts is unsure by about that much, and those from the blank were mostly more negative than the measured ones.", "threshold_shift_of_all_cells_V": {"mean": -0.916, "standard_error": 0.079, "cells": 127, "mean_from_the_stack_with_no_layer": -0.652}, "r2SCAN": {"vacuum_step_hafnia_less_silica_eV": 0.576, "slab_gap_eV": 3.311, "highest_filled_state_shares": {"O": 0.95, "Si": 0.0, "Hf": 0.04, "Nd": 0.0, "Sr": 0.0}, "lowest_empty_state_shares": {"O": 0.61, "Si": 0.15, "Hf": 0.0, "Nd": 0.22, "Sr": 0.02}, "threshold_shift_V": -2.417, "largest_force_left_eV_per_angstrom": 0.294, "dopants": {"Nd": {"effective_coordination_number": 4.96, "oxygen_bond_angstrom": 2.352, "share_of_its_oxygens_on_Si": 0.48, "share_of_its_oxygens_on_Hf": 0.52}, "Sr": {"effective_coordination_number": 6.01, "oxygen_bond_angstrom": 2.527, "share_of_its_oxygens_on_Si": 1.0, "share_of_its_oxygens_on_Hf": 0.0}}, "Si_O_Si_bridges": 42, "oxygens_on_one_Si": 12, "O_O_bonds": 0}, "structure_from_the_learned_potentials": {"cell_angstrom": [10.5, 10.5, 30.0], "elements": "O Si O Si O O Si Si O Si O Si O O O O Si O O O O Si Si O O O Si O O O O O Si O O O O Si O O O O Si O O Si Si Si O O O Si O O Si O O O O O O Si Si O O O O O Si Si Si Si O Hf O O Hf O O O Hf Hf O O O Hf O Hf O Hf O O Hf O O O O Hf O O O O O Hf Hf O O Hf Hf O O Hf Hf O Hf O O Hf O O O O O O O O Hf O Hf O Hf O O O O O O Hf O O O Hf Hf Hf O O Nd Nd Nd Sr O O Sr O O Nd Nd O O O Nd O O", "tags": "0011100001111100010101111001100101010111011010111111001101100000000000111122222221121211112122221211111121212222222221211112222111221212111121111111111111111111111", "positions_angstrom": [[10.264, 2.8, 5.671], [2.263, 7.018, 7.215], [5.709, 2.513, 13.892], [3.988, 9.325, 15.576], [4.076, 8.711, 10.137], [3.798, 2.827, 8.46], [10.419, 5.594, 7.711], [8.931, 3.667, 6.18], [3.517, 6.931, 6.212], [4.484, 6.793, 14.046], [4.418, 0.809, 10.391], [4.496, 2.481, 9.928], [8.166, 4.466, 11.839], [6.276, 9.37, 11.126], [2.628, 7.058, 8.796], [5.298, 7.05, 8.036], [6.586, 6.3, 8.628], [3.624, 5.474, 13.615], [7.691, 7.498, 8.693], [9.17, 6.644, 10.728], [1.378, 5.684, 7.032], [0.568, 1.495, 12.815], [6.406, 8.332, 12.411], [8.971, 2.517, 10.104], [5.49, 9.64, 15.087], [4.754, 1.205, 6.519], [3.985, 2.627, 6.856], [9.546, 9.123, 10.032], [7.495, 0.697, 14.898], [5.816, 10.239, 8.49], [1.142, 0.468, 6.301], [7.345, 9.027, 13.511], [9.658, 3.0, 8.741], [0.537, 0.443, 11.421], [2.437, 2.69, 6.308], [7.89, 8.968, 16.234], [10.167, 6.987, 8.487], [7.852, 5.921, 11.22], [5.957, 2.962, 10.222], [7.992, 3.128, 15.055], [7.506, 3.908, 5.394], [4.908, 7.898, 12.864], [5.169, 9.891, 9.99], [3.308, 9.922, 7.611], [10.324, 2.941, 12.222], [5.055, 7.336, 6.449], [0.568, 9.752, 10.275], [9.124, 7.681, 9.458], [6.632, 5.713, 10.14], [7.87, 1.984, 12.531], [1.558, 8.58, 10.821], [7.282, 2.1, 14.069], [1.452, 8.335, 6.707], [1.031, 9.946, 8.708], [2.816, 7.668, 10.277], [3.544, 3.226, 11.059], [5.306, 8.948, 6.225], [2.913, 6.372, 11.203], [7.117, 6.862, 12.273], [5.923, 6.235, 5.583], [10.247, 4.506, 8.893], [1.723, 9.815, 7.286], [6.281, 4.722, 6.155], [6.855, 5.044, 7.644], [4.933, 3.802, 6.227], [8.547, 2.899, 7.562], [9.44, 5.187, 6.49], [0.447, 2.175, 8.156], [0.943, 2.064, 6.586], [4.836, 10.209, 7.184], [7.106, 9.612, 15.021], [8.802, 2.947, 11.647], [5.765, 5.43, 19.044], [0.557, 9.461, 19.085], [0.58, 6.437, 24.543], [0.575, 8.878, 24.605], [9.33, 2.49, 24.182], [2.326, 6.486, 22.584], [4.076, 6.436, 24.542], [2.327, 1.238, 22.6], [2.326, 7.732, 24.174], [4.1, 4.134, 19.19], [9.098, 0.228, 18.896], [9.326, 9.211, 22.791], [2.177, 5.365, 18.953], [5.829, 2.49, 24.182], [4.103, 0.089, 20.937], [5.827, 1.529, 20.443], [0.534, 7.934, 20.67], [2.21, 6.729, 20.492], [5.824, 6.49, 22.584], [5.842, 2.939, 18.759], [0.579, 5.073, 23.066], [2.327, 3.956, 22.785], [7.578, 8.879, 24.606], [0.578, 3.635, 24.601], [7.564, 0.079, 20.952], [9.327, 7.734, 24.175], [7.622, 5.362, 20.877], [7.627, 7.884, 20.715], [9.304, 8.178, 18.77], [9.501, 5.444, 18.907], [4.131, 2.636, 20.702], [9.407, 6.74, 20.486], [4.077, 10.325, 23.082], [0.541, 0.11, 20.813], [9.33, 6.486, 22.588], [0.538, 3.909, 18.94], [7.578, 10.326, 23.085], [5.829, 3.961, 22.787], [7.579, 1.193, 24.559], [2.328, 2.488, 24.183], [0.577, 10.325, 23.083], [9.331, 3.956, 22.783], [7.581, 5.073, 23.064], [0.581, 1.191, 24.559], [4.075, 8.877, 24.603], [9.248, 1.532, 20.451], [4.079, 1.191, 24.558], [3.912, 4.496, 17.128], [4.002, 5.352, 20.907], [2.464, 2.808, 18.876], [2.186, 8.094, 18.816], [5.828, 9.215, 22.795], [7.581, 3.635, 24.597], [5.828, 1.242, 22.6], [5.827, 7.733, 24.174], [7.621, 4.837, 17.226], [7.537, 9.342, 19.313], [9.142, 2.868, 18.791], [4.077, 5.072, 23.066], [2.326, 9.211, 22.792], [0.492, 6.483, 16.307], [9.328, 1.237, 22.602], [4.023, 7.856, 20.616], [7.576, 6.438, 24.537], [2.469, 0.177, 19.005], [2.385, 1.522, 20.513], [0.564, 5.361, 20.96], [5.842, 0.136, 18.964], [4.077, 3.634, 24.599], [7.535, 4.176, 19.181], [4.145, 9.322, 19.212], [5.815, 6.78, 20.48], [5.888, 8.147, 18.901], [0.544, 2.612, 20.504], [9.39, 1.492, 16.55], [2.522, 6.556, 16.918], [8.926, 6.747, 16.824], [5.509, 4.321, 12.106], [2.044, 2.134, 13.003], [3.571, 7.81, 14.991], [4.028, 0.92, 12.966], [3.106, 0.016, 14.987], [10.379, 1.049, 14.167], [2.306, 1.356, 16.898], [2.033, 4.493, 12.106], [5.78, 6.239, 14.815], [0.604, 2.99, 17.084], [3.849, 9.212, 17.151], [5.877, 4.231, 16.022], [7.533, 2.637, 20.703], [0.587, 10.442, 17.23]]}, "structure_after_r2SCAN": {"cell_angstrom": [10.5, 10.5, 30.0], "elements": "O Si O Si O O Si Si O Si O Si O O O O Si O O O O Si Si O O O Si O O O O O Si O O O O Si O O O O Si O O Si Si Si O O O Si O O Si O O O O O O Si Si O O O O O Si Si Si Si O Hf O O Hf O O O Hf Hf O O O Hf O Hf O Hf O O Hf O O O O Hf O O O O O Hf Hf O O Hf Hf O O Hf Hf O Hf O O Hf O O O O O O O O Hf O Hf O Hf O O O O O O Hf O O O Hf Hf Hf O O Nd Nd Nd Sr O O Sr O O Nd Nd O O O Nd O O", "tags": "0011100001111100010101111001100101010111011010111111001101100000000000111122222221121211112122221211111121212222222221211112222111221212111121111111111111111111111", "positions_angstrom": [[10.264, 2.8, 5.671], [2.263, 7.018, 7.215], [5.29, 2.617, 13.584], [3.292, 9.343, 15.122], [4.027, 8.697, 10.116], [3.798, 2.827, 8.46], [10.419, 5.594, 7.711], [8.931, 3.667, 6.18], [3.517, 6.931, 6.212], [4.157, 6.689, 13.962], [4.403, 0.798, 10.334], [4.414, 2.476, 9.946], [8.056, 4.453, 11.821], [6.174, 9.316, 11.173], [2.628, 7.058, 8.796], [5.298, 7.05, 8.036], [6.586, 6.3, 8.628], [3.287, 5.358, 13.576], [7.691, 7.498, 8.693], [9.125, 6.611, 10.726], [1.378, 5.684, 7.032], [0.39, 1.493, 12.83], [6.176, 8.233, 12.433], [8.894, 2.52, 10.057], [4.776, 9.837, 14.626], [4.754, 1.205, 6.519], [3.985, 2.627, 6.856], [9.553, 9.104, 10.042], [6.898, 0.724, 14.644], [5.816, 10.239, 8.49], [1.142, 0.468, 6.301], [6.946, 8.866, 13.685], [9.658, 3.0, 8.741], [0.547, 0.451, 11.411], [2.437, 2.69, 6.308], [6.883, 9.188, 16.341], [10.167, 6.987, 8.487], [7.794, 5.918, 11.239], [5.831, 3.066, 10.242], [7.519, 3.139, 14.844], [7.506, 3.908, 5.394], [4.67, 7.676, 12.708], [5.136, 9.863, 9.983], [3.308, 9.922, 7.611], [10.125, 2.894, 12.194], [5.055, 7.336, 6.449], [0.572, 9.737, 10.284], [9.119, 7.666, 9.472], [6.586, 5.744, 10.136], [7.6, 1.949, 12.375], [1.547, 8.55, 10.824], [6.833, 2.158, 13.824], [1.452, 8.335, 6.707], [1.031, 9.946, 8.708], [2.797, 7.611, 10.298], [3.356, 3.11, 11.038], [5.306, 8.948, 6.225], [2.873, 6.263, 11.144], [7.064, 6.867, 12.281], [5.923, 6.235, 5.583], [10.247, 4.506, 8.893], [1.723, 9.815, 7.286], [6.281, 4.722, 6.155], [6.855, 5.044, 7.644], [4.933, 3.802, 6.227], [8.547, 2.899, 7.562], [9.44, 5.187, 6.49], [0.447, 2.175, 8.156], [0.943, 2.064, 6.586], [4.836, 10.209, 7.184], [6.374, 9.72, 14.946], [8.61, 2.921, 11.599], [4.964, 5.413, 18.602], [-0.274, 9.453, 18.611], [-0.259, 6.504, 24.009], [-0.264, 8.946, 24.07], [8.491, 2.558, 23.648], [1.487, 6.553, 22.05], [3.237, 6.503, 24.007], [1.488, 1.305, 22.066], [1.487, 7.799, 23.639], [3.256, 4.159, 18.65], [8.343, 0.211, 18.413], [8.488, 9.278, 22.257], [1.331, 5.339, 18.411], [4.99, 2.558, 23.648], [3.273, 0.151, 20.389], [5.018, 1.551, 19.907], [-0.258, 7.974, 20.123], [1.397, 6.734, 19.96], [4.985, 6.557, 22.05], [5.048, 2.972, 18.098], [-0.26, 5.14, 22.532], [1.488, 4.023, 22.251], [6.739, 8.946, 24.072], [-0.261, 3.702, 24.067], [6.732, 0.125, 20.38], [8.488, 7.801, 23.641], [6.841, 5.423, 20.37], [6.78, 7.92, 20.092], [8.518, 8.121, 18.232], [8.711, 5.427, 18.389], [3.338, 2.684, 20.144], [8.594, 6.761, 19.952], [3.238, 10.392, 22.548], [-0.314, 0.156, 20.325], [8.491, 6.553, 22.053], [-0.248, 3.873, 18.352], [6.74, 10.394, 22.551], [4.99, 4.028, 22.253], [6.74, 1.26, 24.025], [1.489, 2.555, 23.648], [-0.262, 10.392, 22.549], [8.492, 4.024, 22.249], [6.742, 5.14, 22.53], [-0.258, 1.258, 24.025], [3.236, 8.944, 24.069], [8.428, 1.534, 19.958], [3.24, 1.258, 24.024], [3.131, 4.656, 16.601], [3.125, 5.393, 20.353], [1.705, 2.77, 18.272], [1.438, 8.058, 18.222], [4.99, 9.282, 22.261], [6.742, 3.702, 24.063], [4.989, 1.309, 22.066], [4.988, 7.8, 23.639], [6.832, 4.896, 16.803], [6.686, 9.35, 18.668], [8.323, 2.849, 18.275], [3.238, 5.139, 22.532], [1.487, 9.278, 22.258], [-0.37, 6.277, 15.7], [8.489, 1.304, 22.067], [3.176, 7.914, 20.143], [6.737, 6.505, 24.003], [1.55, 0.155, 18.51], [1.569, 1.561, 19.957], [-0.255, 5.426, 20.443], [5.013, 0.165, 18.433], [3.238, 3.701, 24.064], [6.745, 4.217, 18.719], [3.29, 9.367, 18.732], [4.97, 6.84, 19.956], [4.967, 8.163, 18.353], [-0.251, 2.641, 19.942], [8.626, 1.471, 16.32], [1.639, 6.5, 16.439], [8.107, 6.708, 16.381], [5.218, 4.568, 11.951], [1.794, 2.268, 13.13], [3.176, 7.703, 14.823], [3.69, 0.949, 12.737], [2.3, -0.23, 14.29], [10.144, 1.007, 14.126], [1.393, 1.103, 16.25], [1.818, 4.389, 12.101], [5.477, 6.158, 14.676], [-0.166, 2.878, 16.587], [3.046, 9.61, 16.657], [5.13, 4.076, 15.755], [6.696, 2.682, 20.174], [-0.276, 10.265, 16.695]]}, "notes_on_the_results": {"known_limit": "Where our DFT code holds a lanthanide's 4f shell in the core, it uses pslibrary's PAW files with an added f projector. That projector was set by agreement with VASP, so a repeat in VASP isn't wholly independent. "}, "run_times": ["melt and quench of 2 cells with the learned potential PET-MAD, 64 runs (163 atoms): 2,033 to 6,012 s each on 4 vCPUs (AMD EPYC, Intel Xeon).", "r²SCAN relaxation in our DFT code, 127 runs (163 atoms): 137 to 803 s each on 16 vCPUs (AMD EPYC, Intel Xeon).", "HSE06 single point in our DFT code, 4 runs (163 atoms): 498 to 912 s each on 16 vCPUs (AMD EPYC, Intel Xeon)."]}